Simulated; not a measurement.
{"material": "PtSn4", "space_group": "Ccce (68)", "method": "Plane-wave PAW DFT in our DFT code, on a perfect, fully ordered crystal, which may really be disordered, or stable only at another pressure or temperature. The main method, r²SCAN, relaxed it at 0 K within its space group, and searched its primitive cell for a lower electronic or magnetic state. Its Fermi surface is in r²SCAN, PBEsol, LAK (the meta-GGA of Lebeda, Aschebrock and Kümmel), HSE06 and r²SCAN with spin–orbit coupling, all from that structure and any moments, with no further search. Spin–orbit coupling is left out unless it's named. The interpolated bands were cut into sheets at a row of energies, for a thermal mean at 295 K, and Chambers's formula was summed over the electrons' semiclassical orbits on them, without magnetic breakdown. Except in any section on phonons, the scattering isn't calculated. Every state is assumed to have either the same mean free path λ or the same relaxation time, whose size then cancels from the weak-field Hall coefficient. In r²SCAN, PBEsol, LAK, HSE06 and r²SCAN with spin–orbit coupling the sheets are the program's coarser ones, since the run with the usual ones failed. The Hall tensors for assumed scattering in r²SCAN, PBEsol, LAK, HSE06 and r²SCAN with spin–orbit coupling, at 295 K, and any bands' parts of them, come instead from further runs, in which our own code summed the weak-field limit of Chambers's formula over the sheets' triangles, with no orbits. Those sheets were cut at the usual accuracy, though in PBEsol, LAK, HSE06 and r²SCAN with spin–orbit coupling without the program's optional refinement.", "definitions": "The Hall tensor R is that of E = (R B) × J, and is negative for electrons. Its mean is a third of its trace. The Hall density is 1/|eR|, from that mean, and counts the carriers only for a single round pocket. ρλ is the resistivity times an equal path, and its mean is that of the mean conductivity. The Hall mobility is the size of the mean R over the mean resistivity, so in an anisotropic metal it mixes directions. It's left out where the anisotropy is extreme, or puts it above the mobility for every choice of axes. The ballistic conductance is per area of the named plane. x lies along a, y in the plane of a and b, and z at right angles to both.", "tests": "Our tests, as shares of a Hall tensor's largest component (or of 0.5e-10 m³/C, if that is more), for assumed scattering: in the main method, finer meshes and sheets moved about 4,000 metals' tensors at 0 K by a median 0.3%, about one in 100 by over 10%, and the worst by 56%. Our own sum over the triangles stands in for the orbits where the usual sheets failed, where ρλ differs over tenfold between directions, or where the tensors at 0 and 295 K lie very far apart. In PBEsol, VASP with BoltzTraP2 repeated 131 cells of up to 8 atoms within a median 2.5% for equal paths and 5% for equal times, though a tenth were over about 20% off, and the worst 73%. The finer settings moved the mean transverse magnetoresistance at 100 T nm by a median 0.3% of itself and up to 20%, where it's over 0.001%. HSE06's k-mesh is twice as coarse as the others', and neither it nor the phonons' meshes were tested.", "lab_check": "Our Hall coefficients missed their lab check, which was fixed beforehand for equal paths. In 15 nonmagnetic compounds at room temperature, two of them silicides and none an aluminide, the main method's differed from the measured ones by a median 59%, with one sign wrong, and 5 of 14 elements' signs were wrong too. For equal times the compounds' differed by 57%, with no sign wrong. With the phonons' own scattering they differed by 39%, with no sign wrong, in the 14 that gave a value. Most of the measurements are of films or were read off figures, and three doubtful ones were left out. Other studies of three of our worst misses, which we looked for only afterwards, differ from those used by up to tenfold and lie nearer to ours, so these figures may overstate our errors up to twofold.", "series": ["The Pt–Sn system: Hall coefficients", "Crystals in Ccce with 8 Sn and 2 X in the primitive cell: Hall coefficients"], "doubts": ["Some of these results are doubtful; see the notes after them."], "with_the_phonons'_scattering": "Its phonons weren't calculated, so its stability is unchecked too.", "Hall_coefficient_at_295_K_for_assumed_scattering_1e-10_m3_C": {"r²SCAN": {"equal_mean_free_paths": {"field along a": -4.46, "field along b": 7.82, "field along c": 4.21, "mean": 2.52}, "equal_relaxation_times": {"field along a": 2.85, "field along b": 10.3, "field along c": 9.69, "mean": 7.61}}, "PBEsol": {"equal_mean_free_paths": {"field along a": -3.75, "field along b": 4.97, "field along c": 2.63, "mean": 1.28}, "equal_relaxation_times": {"field along a": 1.37, "field along b": 6.95, "field along c": 7.29, "mean": 5.21}}, "LAK": {"equal_mean_free_paths": {"field along a": -3.38, "field along b": 12.5, "field along c": 6.87, "mean": 5.33}, "equal_relaxation_times": {"field along a": 4.61, "field along b": 11.4, "field along c": 14.6, "mean": 10.2}}, "HSE06": {"equal_mean_free_paths": {"field along a": -4.37, "field along b": 8.75, "field along c": 3.85, "mean": 2.74}, "equal_relaxation_times": {"field along a": 4.11, "field along b": 11.5, "field along c": 10.6, "mean": 8.72}}, "r²SCAN with spin–orbit coupling": {"equal_mean_free_paths": {"field along a": -5.33, "field along b": 9.09, "field along c": 6.7, "mean": 3.48}, "equal_relaxation_times": {"field along a": 2.02, "field along b": 11.1, "field along c": 11.9, "mean": 8.35}}}, "its_mean_for_equal_paths": {"sign": "All 5 methods with a value have it positive, though they share that assumption.", "range_across_methods_1e-10_m3_C": 4.05, "as_percent_of_their_mean_size": 130.0}, "from_that_mean": {"r²SCAN": {"sign": "as of holes", "Hall_density_1e22_per_cm3": 2.48, "Hall_density_per_atom": 0.593, "Hall_mobility_for_each_nm_of_path_cm2_V_s": 1.0}, "PBEsol": {"sign": "as of holes", "Hall_density_1e22_per_cm3": 4.86, "Hall_density_per_atom": 1.16, "Hall_mobility_for_each_nm_of_path_cm2_V_s": 0.574}, "LAK": {"sign": "as of holes", "Hall_density_1e22_per_cm3": 1.17, "Hall_density_per_atom": 0.281, "Hall_mobility_for_each_nm_of_path_cm2_V_s": 1.87}, "HSE06": {"sign": "as of holes", "Hall_density_1e22_per_cm3": 2.28, "Hall_density_per_atom": 0.545, "Hall_mobility_for_each_nm_of_path_cm2_V_s": 1.07}, "r²SCAN with spin–orbit coupling": {"sign": "as of holes", "Hall_density_1e22_per_cm3": 1.79, "Hall_density_per_atom": 0.429, "Hall_mobility_for_each_nm_of_path_cm2_V_s": 1.23}}, "by_band_in_r²SCAN_for_equal_paths": {"about": "The bands near the Fermi level, upwards in energy, but for those with next to no part. Two that a screw axis sticks together on a face of the zone count as one.", "bands": [{"percent_of_the_conductivity": 1.2, "part_of_the_mean_Hall_coefficient_1e-10_m3_C": 0.89}, {"percent_of_the_conductivity": 50.3, "part_of_the_mean_Hall_coefficient_1e-10_m3_C": 16.7}, {"percent_of_the_conductivity": 46.3, "part_of_the_mean_Hall_coefficient_1e-10_m3_C": -13.4}, {"percent_of_the_conductivity": 2.2, "part_of_the_mean_Hall_coefficient_1e-10_m3_C": -1.63}]}, "magnetoresistance": {"about": "The rise of the resistivity in a field, in % and to no finer than 0.001, for equal paths. It depends only on the field times the path. A mean is over fields and currents along x, y and z. These values have no lab check.", "transverse_mean": {"r²SCAN": {"100 T nm": 5.3, "1000 T nm": 140.0}, "PBEsol": {"100 T nm": 5.7, "1000 T nm": 140.0}, "LAK": {"100 T nm": 5.3, "1000 T nm": 140.0}, "HSE06": {"100 T nm": 5.5, "1000 T nm": 140.0}, "r²SCAN with spin–orbit coupling": {"100 T nm": 4.8, "1000 T nm": 140.0}}, "longitudinal_mean": {"r²SCAN": {"100 T nm": 1.7, "1000 T nm": 21.0}, "PBEsol": {"100 T nm": 1.9, "1000 T nm": 23.0}, "LAK": {"100 T nm": 1.7, "1000 T nm": 23.0}, "HSE06": {"100 T nm": 1.7, "1000 T nm": 21.0}, "r²SCAN with spin–orbit coupling": {"100 T nm": 1.3, "1000 T nm": 19.0}}, "in_r²SCAN_at_100_T_nm": {"field along x": {"current along x": 1.9, "current along y": 5.6, "current along z": 4.7}, "field along y": {"current along x": 5.8, "current along y": 1.7, "current along z": 6.5}, "field along z": {"current along x": 4.8, "current along y": 4.5, "current along z": 1.5}}}, "Fermi_surface": {"r²SCAN": {"rho_lambda_1e-16_ohm_m2": {"along a": 27.1, "along b": 25.2, "along c": 23.3, "mean": 25.1}, "mean_speed_1e5_m_s": 7.3, "ballistic_conductance_1e15_S_m2": {"(001)": 0.301, "(100)": 0.28, "(010)": 0.283, "(110)": 0.287, "(101)": 0.295, "(011)": 0.314, "(111)": 0.3}}, "PBEsol": {"rho_lambda_1e-16_ohm_m2": {"along a": 23.0, "along b": 23.7, "along c": 20.7, "mean": 22.4}, "mean_speed_1e5_m_s": 7.33, "ballistic_conductance_1e15_S_m2": {"(001)": 0.341, "(100)": 0.323, "(010)": 0.312, "(110)": 0.328, "(101)": 0.338, "(011)": 0.349, "(111)": 0.341}}, "LAK": {"rho_lambda_1e-16_ohm_m2": {"along a": 32.4, "along b": 25.9, "along c": 27.8, "mean": 28.4}, "mean_speed_1e5_m_s": 7.01, "ballistic_conductance_1e15_S_m2": {"(001)": 0.255, "(100)": 0.238, "(010)": 0.263, "(110)": 0.251, "(101)": 0.252, "(011)": 0.275, "(111)": 0.262}}, "HSE06": {"rho_lambda_1e-16_ohm_m2": {"along a": 28.0, "along b": 25.6, "along c": 23.9, "mean": 25.7}, "mean_speed_1e5_m_s": 7.83, "ballistic_conductance_1e15_S_m2": {"(001)": 0.294, "(100)": 0.272, "(010)": 0.278, "(110)": 0.28, "(101)": 0.287, "(011)": 0.306, "(111)": 0.293}}, "r²SCAN with spin–orbit coupling": {"rho_lambda_1e-16_ohm_m2": {"along a": 31.0, "along b": 27.8, "along c": 26.6, "mean": 28.4}, "mean_speed_1e5_m_s": 6.63, "ballistic_conductance_1e15_S_m2": {"(001)": 0.265, "(100)": 0.246, "(010)": 0.254, "(110)": 0.253, "(101)": 0.26, "(011)": 0.277, "(111)": 0.266}}}, "at_0_K": {"Hall_coefficient_1e-10_m3_C": {"r²SCAN": {"equal_mean_free_paths": {"field along a": -5.57, "field along b": 5.94, "field along c": 3.86, "mean": 1.41}, "equal_relaxation_times": {"field along a": 3.34, "field along b": 9.94, "field along c": 9.82, "mean": 7.7}}}, "largest_change_of_a_component_with_finer_meshes_and_sheets_in_r²SCAN": {"equal_mean_free_paths": {"1e-10_m3_C": 0.014, "percent_of_the_largest_component": 0.2}, "equal_relaxation_times": {"1e-10_m3_C": 0.013, "percent_of_the_largest_component": 0.1}}}, "copper_calculated_likewise": {"Hall_coefficient_at_295_K_1e-10_m3_C": {"with_the_phonons'_scattering": {"r²SCAN": -0.399, "PBEsol": -0.389, "RPBE": -0.477}, "equal_mean_free_paths": {"r²SCAN": -0.357, "PBEsol": -0.358, "LAK": -0.35, "HSE06": -0.375}, "equal_relaxation_times": {"r²SCAN": -0.452, "PBEsol": -0.453, "LAK": -0.444, "HSE06": -0.472}}, "transverse_magnetoresistance_at_100_T_nm_percent": {"r²SCAN": 0.027, "PBEsol": 0.027, "LAK": 0.027, "HSE06": 0.028}}, "structure_in_r²SCAN": {"conventional_cell": {"lengths_A": [6.4681, 11.5077, 6.4353], "angles_deg": [90.0, 90.0, 90.0]}, "primitive_vectors_A": [[3.2341, -5.7539, 0.0], [3.2341, 5.7539, 0.0], [0.0, 0.0, 6.4353]], "fractional_sites": [["Pt", 0.5, 0.5, 0.0], ["Pt", 0.0, 0.0, 0.5], ["Sn", 0.7938, 0.542, 0.3349], ["Sn", 0.2062, 0.458, 0.3349], ["Sn", 0.458, 0.2062, 0.6651], ["Sn", 0.542, 0.7938, 0.6651], ["Sn", 0.7062, 0.958, 0.1651], ["Sn", 0.2938, 0.042, 0.1651], ["Sn", 0.042, 0.2938, 0.8349], ["Sn", 0.958, 0.7062, 0.8349]]}, "notes_on_the_results": {"doubts": ["For a field along at least one axis, the Hall coefficient's sign depends on the scattering.", "In r²SCAN its bands' parts of the mean Hall coefficient for equal paths nearly cancel, so unequal scattering could change even its sign."]}, "run_times": ["r²SCAN relaxation of the crystal, with a search for lower electronic states, in our DFT code (10 atoms): 487 s on 32 vCPUs (Intel Xeon).", "r²SCAN Fermi sheets at 295 K, with their orbits in a magnetic field, in our DFT code, in which at least one calculation stopped for want of memory: 212 s on 16 vCPUs (Intel Xeon).", "r²SCAN Fermi sheets at 295 K, with their orbits in a magnetic field, in our DFT code (10 atoms): 161 s on 16 vCPUs (AMD EPYC).", "r²SCAN Fermi sheets at 0 K, with their orbits in a magnetic field, in our DFT code, 2 runs (10 atoms): 81 to 233 s each on 16 vCPUs (Intel Xeon).", "PBEsol Fermi sheets at 295 K, with their orbits in a magnetic field, in our DFT code, in which at least one calculation stopped for want of memory: 77 s on 16 vCPUs (AMD EPYC).", "PBEsol Fermi sheets at 295 K, with their orbits in a magnetic field, in our DFT code (10 atoms): 87 s on 16 vCPUs (Intel Xeon).", "LAK Fermi sheets at 295 K, with their orbits in a magnetic field, in our DFT code, in which at least one calculation stopped for want of memory: 232 s on 16 vCPUs (Intel Xeon).", "LAK Fermi sheets at 295 K, with their orbits in a magnetic field, in our DFT code (10 atoms): 137 s on 16 vCPUs (Intel Xeon).", "HSE06 Fermi sheets at 295 K, with their orbits in a magnetic field, in our DFT code, in which at least one calculation stopped for want of memory: 140 s on 16 vCPUs (AMD EPYC).", "HSE06 Fermi sheets at 295 K, with their orbits in a magnetic field, in our DFT code (10 atoms): 153 s on 16 vCPUs (AMD EPYC 9755).", "r²SCAN with spin–orbit coupling Fermi sheets at 295 K, with their orbits in a magnetic field, in our DFT code, in which at least one calculation stopped for want of memory: 601 s on 16 vCPUs (Intel Xeon).", "r²SCAN with spin–orbit coupling Fermi sheets at 295 K, with their orbits in a magnetic field, in our DFT code (10 atoms): 101 s on 16 vCPUs (AMD EPYC).", "r²SCAN Fermi sheets at 295 K, for the sum over their triangles, in our DFT code (10 atoms): 721 s on 16 vCPUs (Intel Xeon).", "PBEsol Fermi sheets at 295 K, for the sum over their triangles, in our DFT code (10 atoms): 75 s on 16 vCPUs (AMD EPYC).", "LAK Fermi sheets at 295 K, for the sum over their triangles, in our DFT code (10 atoms): 120 s on 16 vCPUs (Intel Xeon).", "HSE06 Fermi sheets at 295 K, for the sum over their triangles, in our DFT code (10 atoms): 199 s on 16 vCPUs (Intel Xeon).", "r²SCAN with spin–orbit coupling Fermi sheets at 295 K, for the sum over their triangles, in our DFT code (10 atoms): 159 s on 16 vCPUs (AMD EPYC)."]}